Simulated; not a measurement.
{"formula": "Ca3SiAs4", "space_group": "Pnma", "property": "spin–orbit splittings at the band edges", "method": {"name": "r²SCAN with spin–orbit coupling", "program": "dft", "known_error": "In our tests on 11 semiconductors with no atom heavier than tellurium, r²SCAN's split-off energies were typically 5% under the measured ones (in Carrier and Wei, arXiv:cond-mat/0403409), while its gaps are usually too narrow, and its spin splittings have had only one test against measurement (Sakano et al., arXiv:1205.3005)."}, "notes": ["The bands, and so the gap, were made self-consistent with spin–orbit coupling, with no atom moved.", "The crystal has an inversion, which with time reversal keeps every level twofold, so no band's spins are split.", "Coordinates of k are in the reciprocal axes of the conventional cell.", "The remaining notes are on the crystal's structure and ground state.", "The gap in r²SCAN is typically 20 to 30% too narrow, by our tests."], "values": {"r²SCAN_gap_without_the_coupling_eV": 1.44, "r²SCAN_gap_with_the_coupling_eV": 1.43, "valence_top_at": "near k = (0.33, 0, 0)", "conduction_bottom_at": "Γ", "valence_spin_splitting_meV": 0, "valence_spin_splitting_coefficient_α_eV_Å": 0, "conduction_spin_splitting_meV": 0, "conduction_spin_splitting_coefficient_α_eV_Å": 0}, "structure": {"cell": {"a": 8.023, "b": 10.215, "c": 9.441}, "sites": [["Ca", "4c", 0.1563, 0.25, 0.0838], ["Ca", "8d", 0.0435, 0.5519, 0.3092], ["Si", "4c", 0.2618, 0.25, 0.5445], ["As", "4c", 0.0314, 0.25, 0.3921], ["As", "4c", 0.1967, 0.25, 0.7789], ["As", "8d", 0.1386, 0.5445, 0.9581]], "relaxed_in": "r²SCAN", "starting_structure": "a calculated one from the Alexandria database"}, "ground_state": {"method": "r²SCAN", "program": "dft", "energy_above_hull_meV_per_atom": 90, "magnetic_order": "none"}, "notes_on_the_results": {"notes": ["Without the coupling, neither edge is a threefold level that lies clear of the other bands, so no split-off energy is given."]}, "run_times": {"this_property": ["r²SCAN+SOC single point with band energies (32 atoms, 3×3×3 k-mesh, with a search for the band edges over many further k-points): 38 s on 16 vCPUs (AMD EPYC)."]}}